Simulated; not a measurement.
{"formula": "PtSi3P2", "space_group": "P1", "property": "point defect", "of": {"defect": "Pt vacancy", "site": ["Pt", "1a", 0, 0, 0]}, "method": {"name": "r²SCAN supercell at one k-point, searched from several starting structures in PBEsol, corrected for its size, and set against HSE06's band edges", "program": "VASP 6.6.1, with our DFT code for the band edges and the permittivity, and pydefect 0.10.1 for the correction"}, "caution": "Some of these results are doubtful; see the notes after them.", "values": {"host_band_gap_eV": 1.02, "stable_charges": [0, -1, -2], "transition_levels": [{"charges": "0/-1", "above_valence_band_eV": 0.57, "below_conduction_band_eV": 0.45}, {"charges": "-1/-2", "above_valence_band_eV": 1.01, "below_conduction_band_eV": 0.01}], "formation_energy_with_fermi_level_at_valence_band_top_eV": {"+2": 3.45, "+1": 3.62, "0": 3.27, "-1": 3.84, "-2": 4.86, "-3": 6.24, "-4": 7.71}, "formation_energy_with_fermi_level_in_mid_gap_eV": 3.27, "growth_for_these_energies": {"favours_the_defect": "most", "chemical_potentials_from_elements_at_0_K_eV": {"Pt": -2.02}, "in_equilibrium_with": ["elemental Si", "solid SiP from the Materials Project"]}, "opposite_growth": {"chemical_potentials_from_elements_at_0_K_eV": {"Pt": -1.26}, "in_equilibrium_with": ["solid PtP₂ from the Materials Project", "solid PtSi from the Materials Project"], "adds_to_formation_energy_eV": 0.77}, "unpaired_electrons": {"0": 0, "-1": 1, "-2": 0}, "capture_of_a_carrier": {"charge_before": -1, "captures": "hole", "zero_phonon_line_eV": 0.57, "relaxation_energy_eV": 0.22, "mean_phonon_energy_meV": 27, "huang_rhys_factor": 8.4, "classical_barrier_to_nonradiative_capture_eV": 0.13, "emission_peak_if_radiative_eV": 0.35, "emission_width_at_300_K_eV": 0.26}}, "structure": {"cell": {"a": 4.868, "b": 5.502, "c": 8.104, "alpha": 91.51, "beta": 93.48, "gamma": 108.03}, "sites": [["Pt", "1a", 0, 0, 0], ["Pt", "1a", 0.1471, 0.283, 0.442], ["Si", "1a", 0.2045, 0.7375, 0.8379], ["Si", "1a", 0.3245, 0.0389, 0.2457], ["Si", "1a", 0.5012, 0.3092, 0.6743], ["Si", "1a", 0.7083, 0.6155, 0.1107], ["Si", "1a", 0.8134, 0.2471, 0.1961], ["Si", "1a", 0.8156, 0.8932, 0.5152], ["P", "1a", 0.339, 0.403, 0.9203], ["P", "1a", 0.4431, 0.682, 0.3273], ["P", "1a", 0.6423, 0.9778, 0.7593], ["P", "1a", 0.9427, 0.5554, 0.6046]], "relaxed_in": "r²SCAN", "starting_structure": "a calculated one from the Materials Project"}, "ground_state": {"method": "r²SCAN", "program": "our DFT code", "energy_above_hull_meV_per_atom": 0, "magnetic_order": "none"}, "notes_on_the_results": {"notes": ["Charges from +2 to −4 were calculated, in a supercell of 48 atoms whose images lie 9.7 Å apart. There, at one mean-value k-point, away from Γ, VASP relaxed 22 defect structures with PBEsol, and then, with r²SCAN, the best at each charge that the defect held. A relaxation stops, often at its first step in the second functional, once it is predicted to gain under 4 meV more in the first or 8 meV in the second, and that gain is counted. One that runs out of steps may have up to 50 meV left. The size correction (after Kumagai and Oba) uses a static permittivity of 17.3 to 18.7 by axis. Of two sites it is on the one that is lowest at a charge of 0, by 0.01 eV in PBEsol. Its other charges were started only there, and on another site its levels may differ.", "Aligned by the mean electrostatic potential, HSE06's valence-band top lies 0.24 eV below r²SCAN's, and its conduction-band bottom 0.06 eV above r²SCAN's, whose gap is 0.72 eV with the supercell's settings. These values leave out spin–orbit coupling, which narrows the ground state's gap by 0.02 eV. Unless it is said below, a deep level stays put while those edges move, so its depth changes by that edge's shift.", "No positive state was found to be stable in the gap (though the crossing (+2/0) lies only 0.09 eV inside the valence band).", "At a charge of 0, its 4 nearest Si (at first 2.39 to 2.45 Å away) move by up to 0.5 Å outwards and 0.3 Å inwards, and its 2 nearest P (at first 2.45 to 2.51 Å away) move about 0.05 Å inwards, and 3 atoms have between them formed 2 Si–Si bonds of 2.57 to 2.64 Å. At a charge of −1, with one unpaired electron and 44% of the atoms' spin on one Si, its 4 nearest Si (at first 2.39 to 2.45 Å away) move by up to 0.1 Å outwards and 0.3 Å inwards, and its 2 nearest P (at first 2.45 to 2.51 Å away) move about 0.05 Å inwards, and two Si have formed a bond of 2.57 Å. At a charge of −2, its 4 nearest Si (at first 2.39 to 2.45 Å away) move by up to 0.4 Å inwards, and its 2 nearest P (at first 2.45 to 2.51 Å away) move about 0.05 Å inwards, and two Si have formed a bond of 2.52 Å.", "At a charge of +2 it or the atoms near it can rearrange, but the best such structure that was found misses being stable by 0.17 eV where it comes nearest: its 4 nearest Si (at first 2.39 to 2.45 Å away) move by up to 0.5 Å outwards and 0.1 Å inwards, and its 2 nearest P (at first 2.45 to 2.51 Å away) move about 0.05 Å inwards.", "At a charge of −1 the defect can capture a hole from the valence-band top, which frees 0.57 eV. The atoms then move, by 2.2 amu^½ Å in mass-weighted distance, and give 0.22 eV to phonons, so the emission peaks at 0.35 eV. By the forces that set off that motion, the phonons' mean energy is 27 meV, and so the Huang–Rhys factor is 8.4. That makes the band 0.18 eV wide at half its height in the cold, and 0.26 eV at 300 K. The two states' parabolas cross 0.13 eV up, which is the classical barrier to capture without light. Any error in HSE06's gap passes into these energies. Stiff modes rule the phonons' mean energy, so the Huang–Rhys factor is a lower bound. In our tests in GaN, this method's emission peaks were 0.15 to 0.9 eV too low.", "That near the conduction-band bottom, and at so high a charge, (−1/−2) may not lie in the gap at all, given the error of the correction for the cell's size.", "At a charge of +1, −3 and −4, where it isn't stable, the last carriers may be the band's own, which only so small a cell holds near the defect. The size correction reaches 2.5 eV, so the energy at a charge of −3 and −4 is less sure. The level (−1/−2) lies inside r²SCAN's own conduction band, and would leave the gap if it moved with that edge to HSE06's.", "The remaining notes are on the crystal's structure and ground state.", "At its size, the gap in r²SCAN is typically 20 to 40% too narrow, by our tests, and can be under half the real one."], "on_the_method": {"known_error": "This sort of defect wasn't checked systematically, but donors' levels deeper than 0.1 eV were 0.4 eV from measured ones on average, and anion vacancies' 0.6 eV; formation energies were 0.5 eV off for Schottky and Frenkel pairs, nearly all in halides, and a like calculation of neutral oxygen vacancies was 0.8 eV off."}}, "run_times": {"this_property": ["Our DFT code, r²SCAN single point (12 atoms, 48 k-points): 16 s on 4 vCPUs (AMD EPYC).", "Our DFT code, HSE06 single point with band energies (12 atoms, 80 k-points, bands at 7 k-points): 3.8 min on 16 vCPUs (AMD EPYC).", "Our DFT code, r²SCAN single point with band energies (12 atoms, 96 k-points, bands at 4 k-points): 19 s on 4 vCPUs (AMD EPYC).", "Our DFT code, r²SCAN DFPT Γ-point phonons, permittivity and Born charges with their ground state (12 atoms, 120 k-points, further k-points of its own for the field's response): 2.0 min on 16 vCPUs (AMD EPYC).", "pydefect, finite-size charge corrections, 25 runs: 2 to 3 s each on 4 vCPUs (AMD EPYC), summing to 52 s.", "Its runs, timed or not, include those on the perfect crystal, and any on an element, but not those behind its hull of competing phases."]}}